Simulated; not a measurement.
{"formula": "Y6Te5S", "space_group": "C2/m", "property": "orbital make-up of the electronic states", "method": {"name": "r²SCAN+rVV10, with Löwdin's projections of the states", "program": "our DFT code", "known_error": "In our tests on 61 crystals, our DFT code and VASP agreed within 0.05 eV on a centre and 1 point on a share nine times in ten, but another choice of orbitals often changes a share by 10 to 60% of itself, and typically moves a centre by 0.1 eV, or by 0.3 for an early metal's d and 0.7 for a metal's p."}, "notes": ["Our DFT code projects the states on free atoms' orbitals, made orthogonal by Löwdin's method, and our own script averages over energy, so counts and shares are approximate.", "A shell's centre is the mean energy of the middle 80% of its filled states, over all its element's atoms, and its marks are the means around their 10% and 90% points. Its count includes its share of the bonds, so a formally empty shell has one too.", "Energies are from the Fermi level, and states are counted down to −17 eV. A shell may have gaps between its marks, so its centre is a mean and needn't be a level. Weight in a distant band can pull a mark far out, and the centre too.", "Densities of states are of both spins, and are converged to about 5%, except beside narrow peaks and in dips. Those at the Fermi level are averaged over about 0.1 eV, so beside a steep edge they take in its tail.", "The rest of the states lies in shells that aren't named, such as most elements' outer s, or in no orbital, as between the atoms. Most metals' empty p shells aren't projected on, so their neighbours' counts and shares take in part of that weight.", "The d shell of Y is wide enough to take in part of the neighbours' states, so its weight in the filled states and at the Fermi level can be too high.", "These states are calculated without spin–orbit coupling, which would split Te 5p."], "structure": {"cell": {"a": 7.443, "b": 12.849, "c": 7.377, "beta": 109.35}, "sites": [["Y", "4i", 0.2873, 0, 0.7308], ["Y", "8j", 0.2182, 0.3536, 0.7209], ["Te", "2a", 0, 0, 0], ["Te", "4g", 0, 0.322, 0], ["Te", "4h", 0, 0.1641, 0.5], ["S", "2d", 0, 0.5, 0.5]], "relaxed_in": "r²SCAN+rVV10", "starting_structure": "a calculated one from the Alexandria database"}, "values": {"filled_shells": {"Y 4d": {"electrons_per_atom": 2.3, "centre_eV": null, "lower_mark_eV": null, "upper_mark_eV": -0.3}, "Te 5s": {"electrons_per_atom": 1.6, "centre_eV": -12.6, "lower_mark_eV": -13.0, "upper_mark_eV": -12.2}, "Te 5p": {"electrons_per_atom": 4.6, "centre_eV": -4.24, "lower_mark_eV": -5.5, "upper_mark_eV": -3.1}, "S 3p": {"electrons_per_atom": 4.4, "centre_eV": -5.63, "lower_mark_eV": -6.2, "upper_mark_eV": -4.7}}, "states_at_the_fermi_level_per_eV_per_atom": 0.17, "mean_states_per_eV_per_atom_in_ranges_from_the_fermi_level": {"−1.5 to 0 eV": 0.33, "−0.3 to 0 eV": 0.41, "0 to 0.3 eV": 0.19, "0 to 1.5 eV": 0.64}, "shares_at_the_fermi_level_percent": {"Y 4d": 86, "Te 5p": 6, "Te 5s": 1, "the rest": 7}, "states_at_the_fermi_level_per_eV_per_atom_of_its_element": {"Y 4d": 0.3, "Te 5s": 0.002, "Te 5p": 0.024, "S 3p": 0.009}}, "ground_state": {"method": "r²SCAN+rVV10", "program": "our DFT code", "energy_above_hull_meV_per_atom": 21, "magnetic_order": "none"}, "notes_on_the_results": {"notes": ["Part of Y 4d lies far down, among the s bands, which pull its lower mark down to −9.2 eV, and can pull its centre too, which comes out at −3.13 eV, so neither is given as a value.", "Within 1.5 eV of the Fermi level the density of states, per eV and atom and averaged over about 0.1 eV, is highest (1.10) at the upper end of that range. Within 1.5 eV of the Fermi level it is lowest (0.059) at the lower end of that range."]}, "run_times": {"this_property": ["Our DFT code, r²SCAN+rVV10 single point with density of states (12 atoms, 180 k-points, 1,210-point k-mesh for the density of states): 63 s on 16 vCPUs (AMD EPYC)."]}}